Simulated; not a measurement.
{"formula": "Cu3V2O8", "space_group": "P-1", "property": "relaxed structure and formation energy", "method": {"name": "r²SCAN", "program": "dft", "known_error": "On oxides and halides in our tests, it missed measured formation enthalpies by 0.07 eV per atom and volumes by 1% on average. Its competing phases and elements may have used one too. Put on one zero, their energies agreed within 0.13 meV per atom in nine of ten, but about one magnetic run in fifty ended in another state."}, "notes": ["The hull is built from a list of measured and predicted phases of these elements, in the same method. Most of those were relaxed by a learned potential and then loosely by DFT, which in a few left the potential's cell as it was.", "In our tests the cohesive energies of 22 transition metals missed by 0.4 eV per atom on average, and a compound carries its elements' errors in proportion.", "A label such as Cu1 counts that element's sites, in the structure's order.", "The formation energy is relative to fcc Cu, bcc V and O₂ molecules.", "Its gap is called direct or indirect in the zone of the magnetic cell, which is twice as large as the crystal's primitive cell and folds its bands.", "r²SCAN can choose the wrong magnetic order, or give one to a crystal that really has none."], "caution": "Some of these results are doubtful; see the notes after them.", "values": {"formation_energy_eV_per_atom": -1.709, "energy_above_hull_meV_per_atom": 7, "cohesive_energy_eV_per_atom": 5.07, "band_gap_eV": 1.13, "gap_is_direct": false, "least_direct_gap_eV": 1.15, "density_g_per_cm3": 4.5, "volume_Å3_per_atom": 11.95, "magnetic_order": "antiferromagnetic", "kind_of_order_is_decided_in_this_method": true, "net_moment_μB_per_formula_unit": 0.0, "dimensions_of_bonding": 3, "is_polar": false, "nearest_neighbours_Å": {"V–O": 1.66, "Cu–O": 1.9}, "neighbours": {"Cu1": "4 O (2 at 1.90 and 2 at 1.96 Å) [CuO₄ square]", "Cu2": "5 O (3 at 1.92, 1 at 1.96 and 1 at 2.42 Å)", "V": "4 O at 1.66 to 1.77 Å [VO₄ tetrahedron]", "O1": "1 V at 1.66 Å and 1 Cu at 1.92 Å (V–O–Cu 127°)", "O2 and O4": "1 V at 1.76 to 1.77 Å and 2 Cu at 1.90 to 1.96 Å", "O3": "1 V at 1.71 Å and 2 Cu at 1.96 and 2.42 Å"}, "shortest_distances_of_other_pairs_Å": {"Cu–Cu": 2.92, "Cu–V": 3.06, "V–V": 3.57}, "lowest_mixture_of_other_formulas": [{"formula": "Cu2V2O7", "space_group": "C2/c", "share_of_atoms": 0.846, "formation_energy_eV_per_atom": -1.888, "structure_is_from": "the Materials Project"}, {"formula": "CuO", "space_group": "C2/c", "share_of_atoms": 0.154, "formation_energy_eV_per_atom": -0.771, "structure_is_from": "the Materials Project"}], "energy_above_that_mixture_meV_per_atom": 7}, "measured": ["Measured at an unlisted temperature: a = 5.196 Å, b = 5.355 Å, c = 6.505 Å, α = 69.22°, β = 88.69° and γ = 68.08° (Coing-Boyat, Acta Crystallographica B, 1982; COD 9011233). The relaxed volume is 0.3% smaller. In the measured cell, the relaxed fractional coordinates put every atom within 0.23 Å of its measured place.", "The measured optical gap is 1.8 eV, for indirect transitions, at an unstated temperature, from a Tauc plot, on a film, taken here to be of the form with space group P-1 (Jiang et al., Chemistry of Materials, 2017).", "Measured: band gap 2.18 eV (powder, diffuse reflectance).", "Measured: density 4.5 g/cm³ (mcbirneyite, calculated from X-ray cell).", "Measured: volume 11.98 Å³/atom (diffraction)."], "structure": {"cell": {"a": 5.079, "b": 5.415, "c": 6.501, "alpha": 69.46, "beta": 87.89, "gamma": 68.81}, "sites": [["Cu", "1a", 0, 0, 0], ["Cu", "2i", 0.2636, 0.1872, 0.329], ["V", "2i", 0.3668, 0.3421, 0.7853], ["O", "2i", 0.1374, 0.6698, 0.6518], ["O", "2i", 0.2282, 0.1975, 0.0325], ["O", "2i", 0.3106, 0.6444, 0.167], ["O", "2i", 0.3796, 0.1396, 0.6222]], "relaxed_in": "r²SCAN", "before_relaxation": {"source": "a measured one from the Crystallography Open Database", "space_group": "P-1", "cell": {"a": 5.196, "b": 5.355, "c": 6.505, "alpha": 69.22, "beta": 88.69, "gamma": 68.08}, "sites": [["Cu", "1a", 0, 0, 0], ["Cu", "2i", 0.2859, 0.2162, 0.3105], ["V", "2i", 0.3712, 0.3538, 0.7827], ["O", "2i", 0.1399, 0.687, 0.6592], ["O", "2i", 0.2365, 0.1929, 0.0267], ["O", "2i", 0.31, 0.6289, 0.1652], ["O", "2i", 0.386, 0.1686, 0.607]]}}, "notes_on_the_results": {"notes": ["DFT reaches this structure both by itself and after a learned potential has taken the relaxation's first steps. No distortion of lower symmetry was looked for, except any that an order of spins or orbitals brings, so the crystal may be unstable against one.", "Through its 4 O, Cu1 shares corners with 4 Cu (Cu–O–Cu 113 to 124°) and 4 V. Through its 5 O, Cu2 shares an edge with 1 Cu, and corners with 2 Cu (Cu–O–Cu 113 to 124°) and 5 V. Through its 4 O, V shares corners with 7 Cu.", "Another structure of this formula, a measured one (COD 9015127) in space group P2_1/c, lies 5 meV per atom below the crystal. That structure has a formation energy of −1.714 eV per atom and 11.5 Å³ per atom, and is listed with 26 atoms in its primitive cell. On its own mesh of k-points, that structure's gap is 1.2 eV in r²SCAN (a full calculation may find another magnetic order, and a gap that differs by about 1 eV).", "Without a U, the gap in r²SCAN of a compound with moments on an open d shell can be several times too narrow."]}, "run_times": {"relaxation_and_ground_state": ["r²SCAN single point, 5 runs (13 atoms): from 12 s (120 k-points, light settings) to 38 s (60 k-points, spin-polarised) on 4 vCPUs, summing to 2.4 min.", "r²SCAN single point, 24 runs (spin-polarised): from 6 s (13 atoms, 120 k-points, light settings) to 19 s (26 atoms, 72 k-points, light settings) on 16 vCPUs (AMD EPYC), summing to 5.2 min.", "r²SCAN relaxation, 2 runs (spin-polarised): 24 s (26 atoms, 32 k-points, 6 steps) and 29 s (13 atoms, 120 k-points, 8 steps) on 16 vCPUs (Intel Xeon).", "r²SCAN relaxation (13 atoms, 120 k-points, spin-polarised, 2 steps): 3 s on one H100 GPU.", "r²SCAN relaxation (13 atoms, 60 k-points, spin-polarised, 7 steps): 38 s on 4 vCPUs (Intel Xeon 6975P-C).", "r²SCAN single point with band energies, 3 runs (26 atoms, 140 k-points, spin-polarised): from 31 s (bands at 38 k-points) to 44 s (bands at 129 k-points) on 16 vCPUs (AMD EPYC), summing to 1.8 min.", "Together these used 2.3 vCPU-hours and 3 s of an H100."]}}